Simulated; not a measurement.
{"formula": "PrRu2Ge2", "space_group": "I4/mmm", "property": "Mössbauer parameters", "of": {"nucleus": "99Ru"}, "method": {"name": "r²SCAN", "program": "our DFT code", "known_error": "In our tests its isomer shifts missed 11 measured ones by 0.06 mm/s on average, of a range of 1.9."}, "notes": ["The parameters are for atoms at rest. Velocities are for the γ ray of 89.4 keV. The coupling is eQVzz, for the excited level's tabulated quadrupole moment Q of +231 mb (Stone, IAEA, INDC(NDS)-0833, 2021).", "The isomer shift is against Ru metal, from the density at the nucleus by a straight line that is fitted to the measured shifts of 11 sites. Four of those are complex ions, which we calculated in salts of our own choice. We haven't compared this nucleus's calculated couplings with measured ones. Any hyperfine field from the 4f moments of Pr is left out.", "The remaining notes are on the crystal's structure and ground state.", "Pr is calculated as trivalent, with its 4f electrons held in the core, so their moment and levels are left out. Its PAW file is pslibrary's, regenerated with an added f projector that was set by agreement with VASP."], "structure": {"cell": {"a": 4.285, "c": 10.066}, "sites": [["Pr", "2a", 0, 0, 0], ["Ru", "4d", 0, 0.5, 0.25], ["Ge", "4e", 0, 0, 0.3648]], "relaxed_in": "r²SCAN", "starting_structure": "a calculated one from the Materials Project"}, "values": {"sites": {"Ru": {"isomer_shift_mm_per_s": -0.47, "quadrupole_coupling_mm_per_s": 0.32, "Vzz_1e21_V_per_m2": 4.18, "asymmetry": 0, "Vzz_axis": "along c"}}}, "ground_state": {"method": "r²SCAN", "program": "our DFT code", "energy_above_hull_meV_per_atom": 0, "magnetic_order_without_4f_moments": "none"}, "notes_on_the_results": {"notes": ["By Löwdin's projections, Ru's d orbitals hold 7.52 electrons, and dxy + dx²−y² − (dxz + dyz)/2 − dz² is −0.18, with z along the axis of Vzz. These counts move charge from anions to cations, so they compare only between sites with like neighbours, and to about 0.03 electron. A positive imbalance makes Vzz more positive, but uneven p orbitals, which aren't counted, often outweigh it."]}, "run_times": {"this_property": ["Our DFT code, r²SCAN single point with electric field gradients, 2 runs (5 atoms): 16 s (2,025 k-points) and 33 s (4,608 k-points) on 4 vCPUs (AMD EPYC).", "Our DFT code, r²SCAN single point (5 atoms, 972 k-points): 12 s on 4 vCPUs (AMD EPYC).", "Together these used 4.1 vCPU-minutes."]}}